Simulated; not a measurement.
{"formula": "Mg4FeO5", "space_group": "P-1", "property": "magnetic ground state among collinear orders", "method": {"name": "r²SCAN+U (U = 2.5 eV on Fe)", "program": "dft", "known_error": "On oxides and halides with a U in our tests, it told rightly whether a magnet has a net moment or is an antiferromagnet in 158 of 184, missed measured ordered moments by 0.3 μB on average, and gave an order to 10 of 11 that really have none. Its competing phases and elements may have used one too. Put on one zero, their energies agreed within 0.13 meV per atom in nine of ten, but about one magnetic run in fifty ended in another state."}, "notes": ["The moments are spins alone, and a site's is that within a sphere whose radius is about 0.4 of its atom's shortest bond.", "A label such as O2 counts that element's sites, in the structure's order.", "In our tests on oxides, the gap in r²SCAN with a U missed measured ones by 0.5 eV on average, and was about as often too wide as too narrow.", "With a U, an order of the d orbitals can distort a crystal far more than it really does."], "caution": "Some of these results are doubtful; see the notes after them.", "values": {"magnetic_order": "antiferromagnetic", "kind_of_order_is_decided_in_this_method": true, "net_moment_μB_per_formula_unit": 0.0, "site_moments_μB": {"Fe": [3.44, -3.44], "O2": [0.04, -0.04]}, "list_of_orders": [{"order": "spins opposed in none of the Fe–Fe pairs at 2.99 Å, all at 5.17 Å, all at 5.20 Å, all at 6.70 Å and all at 6.73 Å", "energy_meV_per_magnetic_atom": -0.5}, {"order": "spins opposed in none of the Fe–Fe pairs at 2.99 Å, half at 5.17 Å, half at 5.20 Å, all at 6.70 Å and half at 6.73 Å", "energy_meV_per_magnetic_atom": -0.4}, {"order": "spins opposed in none of the Fe–Fe pairs at 2.99 Å, none at 5.17 Å, none at 5.20 Å, all at 6.70 Å and none at 6.73 Å", "energy_meV_per_magnetic_atom": -0.4}, {"order": "spins opposed in none of the Fe–Fe pairs at 2.99 Å, all at 5.17 Å, all at 5.20 Å, half at 6.70 Å and all at 6.73 Å", "energy_meV_per_magnetic_atom": -0.4}, {"order": "parallel spins", "energy_meV_per_magnetic_atom": 0}, {"order": "the ground state's order (spins opposed in all of the Fe–Fe pairs at 2.99 Å, none at 5.17 Å, all at 5.20 Å, half at 6.70 Å and none at 6.73 Å)", "energy_meV_per_magnetic_atom": 6.4}]}, "structure": {"cell": {"a": 2.98, "b": 5.162, "c": 6.727, "alpha": 98, "beta": 102.54, "gamma": 105.88}, "sites": [["Mg", "2i", 0.2003, 0.799, 0.6006], ["Mg", "2i", 0.41, 0.6056, 0.2027], ["Fe", "1a", 0, 0, 0], ["O", "1h", 0.5, 0.5, 0.5], ["O", "2i", 0.1038, 0.8991, 0.3065], ["O", "2i", 0.2764, 0.6898, 0.8965]], "relaxed_in": "r²SCAN+U (U = 2.5 eV on Fe)", "starting_structure": "a calculated one from the Materials Project"}, "ground_state": {"method": "r²SCAN+U", "program": "dft", "energy_above_hull_meV_per_atom": 10}, "notes_on_the_results": {"notes": ["By their coarse meshes of k-points, the list's energies can be several meV off.", "The crystal's relaxation began in space group C2/m with 10 atoms in the primitive cell, and didn't keep that symmetry.", "The lowest calculated mixture of competing phases rests on the fitted energy of Fe, with which that metal's compounds are usually off by 0.1 eV for each of its atoms, and seldom by over 0.3. Alloys and other metal-rich compounds of Fe are left out in r²SCAN+U, and one of them might lower the mixture.", "Spins are opposed in all of the Fe–Fe pairs at 2.98 Å. The spins form alternating (1 0 −1) layers, 2.8 Å apart.", "This is the lowest state found from 13 collinear starts. The list's distances and energies, per Fe, are from rougher runs with fewer k-points, on the structure relaxed from parallel spins. With the two compared states relaxed and with the full k-points, this state lies 7.2 meV per Fe below parallel spins. The order that is lowest in the list ends 6.7 meV per Fe above this one. The list leaves out further states, from −0.2 up.", "The electrons with a U may settle in several states, and this is the lowest that a search found in this cell. The orbitals with a U have less symmetry than the starting structure, and the atoms were free to follow. A run that starts from free atoms' orbitals, with high parallel spins, ends instead in another insulating state. That lies 3 meV per atom above the lowest state that a search of the orbitals finds, with both on a starting guess that a learned potential had relaxed and DFT hadn't."]}}